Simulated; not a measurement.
{"step": "Al(CH3)2Cl* → Al(CH3)Cl* + CH3*", "covered_by": "dmap*, 4 in the cell, or 2.4 a nm²", "abbreviations": {"dmap": "1-dimethylamino-2-propoxide, C5H12NO"}, "face": "NiAl(110)", "about": "Part of a network of reactions for the thermal atomic layer deposition of NiAl on itself. The slab was cut from the crystal at rev-vdW-DF2's lattice (a = 2.881 Å), and is 6.2 Å thick, with its lowest 50% of atoms held and Al and Ni outermost. In rev-vdW-DF2 it had the lowest surface energy of 8 endings of 5 low-index faces that aren't polar, each in its smallest cell, at chemical potentials midway between those of the film's equilibria with its two neighbouring solids. In rev-vdW-DF2's tests of this slab with Cl, CO and an adatom, a finer k-mesh than the energies' moved an energy of adsorption by up to 0.02 eV (1.2%), a wider cell (where the site was the same) by 0.01 eV (1.1%), and more held layers by 0.04 eV (2.9%), where the percentages are of those energies' mean size.", "method": "Plane-wave PAW DFT in our DFT code. rev-vdW-DF2 made the structures and vibrations, from starts that learned potentials proposed, and r²SCAN+rVV10, optB88-vdW and RPBE are single points on those structures. optB88-vdW is close kin to rev-vdW-DF2, so their agreement shows little. RPBE has no dispersion, so it binds large fragments too weakly, to the slab and to each other. A star marks what is adsorbed. Energies are electronic, with no zero-point energy unless they say so. PET-MAD ran with D3 dispersion. The slab is Al56Ni56, with its lowest 56 atoms held, in a cell of 1.64 nm² by 25 Å, with a dipole correction. Its k-mesh is 2×2 shifted for structures and 3×3 for energies, which are extrapolated from a Gaussian smearing of 0.2 eV. Each energy had a search for lower electronic states. rev-vdW-DF2's also tested for a magnet, and the other methods have spin only where it found one. In a bond or a structure the slab's atoms are marked (s) and the layer's (l), and z is from the slab's highest atom under the layer alone. Atoms count as bonded within 1.22 times the sum of their covalent radii plus 0.1 Å, and hollows of different stacking aren't told apart. Wavenumbers are with the slab held still, so by the reduced mass the stretch of a bond to one of its atoms is too low, by up to about half where that atom is much the lighter. The layer is held still too, so the stretch of a heavy atom's bond to one of its light atoms can be several times too low. The layer's copies are spectators, and whatever the equation names is added to them. Every structure has that same count, which stay whole on the slab but are arranged anew, and its energy is taken against the layer alone, as its own search arranged it, which needn't be the lowest way. What is added can squeeze the spectators into the rest of a small cell, which can cost more than on a wide face at this coverage. Only a metal atom that is added, bare or in a complex, may bond to spectators, and not if one of its ligands is their like. Any other bond to one counts as another species, and so as another step. Whether such a layer would form, or last at a process's temperature, isn't tested here. Each reactant and product is at its lowest found, in a cell of its own with the whole layer. But Al(CH3)2Cl* was sought by landing the free molecule, so a lower form may lie behind a barrier. A path may pass through such a form, and the values still count from the given one.", "the_layer_alone_in_rev-vdW-DF2": {"copies_by_their_bonds": {"N to 1 Al; O to 1 Al and 1 Ni": 2, "N to 1 Al; O to 1 Al": 1, "O to 2 Al": 1}}, "search": "The learned potential PET-MAD began 18 scans and 40 guesses with the bonds half made, tried tops in 96 further arrangements of the spectators, and refined the lowest. DFT tried 3 of its lowest paths, and a lower one may exist. Moves between sites, of the spectators too, are taken to be faster than the step.", "known_errors": ["Against 15 barriers of small molecules on Ru, Rh, Ir and NiAl, derived from measurements (three are those of functionals that match molecular beams, one of them RPBE), the mean absolute error was 0.41 eV (46% of the mean size) in rev-vdW-DF2, 0.50 (55%) in r²SCAN+rVV10, 0.35 (39%) in optB88-vdW and 0.16 (18%) in RPBE. On average rev-vdW-DF2 put the 7 from the gas 0.56 eV (77%) too low, the 5 splittings on the surface 0.29 eV (31%) too low and the 3 recombinations 0.28 eV (22%) too high. In rev-vdW-DF2, 29 differences between them of over 0.2 eV (0.87 on average) were 58% off, and 86% had the right sign. So rev-vdW-DF2 missed our pass mark (0.2 eV and 25%, with differences under 50% off and 85% right in sign). RPBE met it. Trends between faces are barely tested. No measured case had a halogen, a precursor or a large ligand, or was on Mo or a silicide.", "In all 26 whole reactions that were checked against tabulated enthalpies (of metal halides, carbonyls and RuO₄), all four methods put the way from the gaseous precursor to the film too far uphill, by a mean 1.6 to 1.9 eV a molecule (47% to 57% of the mean size). Their spread doesn't show this error, and how it's shared among the steps is unknown.", "That check is of clean faces. Among spectators only two values were checked, water's binding among O on Ru and CO's barrier to burning among O on Rh (with 0.44 of a layer, against the measured 0.5), and the mean absolute error was 0.18 eV (20% of the mean size) in rev-vdW-DF2, 0.33 (37%) in r²SCAN+rVV10, 0.18 (21%) in optB88-vdW and 0.27 (30%) in RPBE. These are too few for a pass.", "A lower arrangement may exist. A fragment that is no step's reactant has seldom had such a start.", "Of 161 random states and tops on covered faces, a search twice as long from another seed found one lower by over 0.1 eV for 29 (18%), by 1.12 eV at most, and only a higher one for 25. It found one for 1 of the 2 that had none.", "In 14 random cases with no spin in the narrower cells, VASP's r²SCAN+rVV10 gave the saddles' heights over their two ends within 0.008 eV of this program's on average (1.0% of their mean size), and 0.04 eV at worst."], "outcome": "The top is a saddle that was converged on DFT's forces, with a negative curvature along its mode. DFT relaxations from its two sides gave the structures before and after it. Those could stop at 0.05 eV/Å, so either may be a shelf and no true minimum.", "top_above_the_reactants_eV": {"covered": {"rev-vdW-DF2": 0.33, "r²SCAN+rVV10": 0.26, "optB88-vdW": 0.43, "RPBE": 0.62, "range": "0.36 eV, 88% of their mean size (0.17 eV without RPBE)"}, "clean": {"rev-vdW-DF2": 0.27, "r²SCAN+rVV10": 0.26, "optB88-vdW": 0.29, "RPBE": 0.32}}, "top_above_the_free_molecule_eV": {"covered": {"rev-vdW-DF2": -0.32, "r²SCAN+rVV10": -0.53, "optB88-vdW": -0.36, "RPBE": 0.67, "range": "1.20 eV, 255% of their mean size (0.21 eV without RPBE)", "signs": "differ, but only by RPBE's"}, "clean": {"rev-vdW-DF2": -0.89, "r²SCAN+rVV10": -1.02, "optB88-vdW": -0.92, "RPBE": 0.06}}, "rise_of_the_top_from_the_clean_face_eV": {"rev-vdW-DF2": 0.57, "r²SCAN+rVV10": 0.49, "optB88-vdW": 0.56, "RPBE": 0.61, "range": "0.12 eV, 22% of their mean size (0.08 eV without RPBE)", "signs": "agree"}, "rates": {"about": "By transition-state theory, at kT/h over the highest in free energy of the top and the two sides, with no tunnelling, diffusion or count of equivalent paths. Where two fragments meet, a constant is per site, and is to be multiplied by both coverages. The adsorbate's atoms vibrate harmonically on a rigid slab, with imaginary modes and those under 50 cm⁻¹ raised to that, which understates the entropy of what is loosely bound. They leave out the layer's own vibrations and the entropy of its arrangements. The products apart have no energy here, so no rise to them is counted.", "°C": [200, 300, 400], "forward": {"rev-vdW-DF2_zero_point_change_to_the_top_eV": -0.01, "rev-vdW-DF2_prefactor_over_the_top_at_300_°C_per_s": "2.8e+12", "log10_rate_constant_per_s": {"rev-vdW-DF2": [9.1, 9.7, 10.1], "r²SCAN+rVV10": [9.9, 10.3, 10.6], "optB88-vdW": [8.0, 8.7, 9.3], "RPBE": [6.0, 7.1, 7.9], "range": [3.9, 3.2, 2.7], "range_without_RPBE": [1.9, 1.6, 1.3]}}, "from_the_gas": {"about": "Of an ideal gas that is trapped at every collision, and then either leaves or takes this step, on 15 sites a nm². It assumes a free way to where the path begins, which may be a ready hole in the layer, so the real chance may be orders of magnitude lower.", "collisions_per_site_and_s_at_10_Pa": [8400.0, 7600.0, 7000.0], "log10_chance_per_collision_if_the_way_in_is_free": {"rev-vdW-DF2": [-3.1, -3.5, -3.8], "r²SCAN+rVV10": [-0.9, -1.7, -2.2], "optB88-vdW": [-2.7, -3.2, -3.5], "RPBE": [-13.6, -12.2, -11.2], "range": [12.7, 10.5, 9.0], "range_without_RPBE": [2.2, 1.8, 1.6]}}}, "in_rev-vdW-DF2": {"apart": {"Al(CH3)2Cl*": "Al to 1 Al and 1 Ni; Cl to 1 Al", "CH3*": "C to 1 Al and 2 Ni"}, "along_the_path": {"before": {"eV_against_the_top_on_the_structures_mesh": -0.03, "parting_Al1–C6_Å": 2.35, "bonded": "Al to 2 Al and 2 Ni; C to 1 Ni"}, "top": {"eV_against_the_top_on_the_structures_mesh": 0.0, "parting_Al1–C6_Å": 2.81, "bonded": "Al to 2 Al and 2 Ni; C to 1 Al and 1 Ni"}, "after": {"eV_against_the_top_on_the_structures_mesh": -0.11, "parting_Al1–C6_Å": 3.55, "bonded": "Al to 2 Al and 2 Ni; C to 1 Al and 2 Ni"}}, "at_the_top": {"bonds_to_the_slab_Å": {"Al1–Ni(s)": [2.38, 2.57], "Al1–Al(s)": [2.89, 2.94], "C6–Ni(s)": [2.07], "C6–Al(s)": [2.51]}, "own_bonds_Å": {"Al1–C2": 1.99, "Al1–Cl10": 2.23}, "bader_charge_e": -0.11, "bader_charges_e": {"Al1": 1.92, "C2": -0.68, "C6": -0.4, "Cl10": -0.83}, "work_function_eV": {"the_layer_alone": 2.76, "with_it": 3.18}, "wavenumbers_cm-1": "18i 73 75 88 114 144 163 188 192 242 313 383 394 585 594 632 683 728 1152 1219 1359 1390 1395 1403 2802 2862 2906 2913 2986 3002", "to_the_nearest_spectators_Å": ["H8–H(l) 1.95", "H9–H(l) 2.18", "Cl10–H(l) 2.65"], "structure_Å": "Al1 0.00 0.00 1.54; C2 -0.81 1.21 2.90; H3 -1.37 2.05 2.46; H4 -1.48 0.65 3.58; H5 0.00 1.62 3.52; C6 -1.98 -2.00 1.39; H7 -3.06 -2.25 1.43; H8 -1.84 -1.29 2.23; H9 -1.42 -2.90 1.74; Cl10 0.94 -1.52 2.87; Al(s) -1.38 1.51 -0.50; Al(s) 1.05 -1.87 -0.47; Ni(s) 0.95 0.62 -0.55; Ni(s) -1.39 -1.06 -0.35; Al(s) -1.35 -3.55 -0.48; H(l) -3.46 -0.69 3.14; H(l) -3.02 -4.10 2.60; H(l) 2.57 -3.42 1.99"}}, "notes": ["Some of the clean face's values are from a cell of another width."], "doubts": ["The barrier to getting through the layer from the gas has no estimate here, and may be what limits this step."], "run_times": ["a search for a fragment's layers with the learned potential PET-MAD (283 atoms): 6,608 s on 16 vCPUs (AMD EPYC).", "anneals by molecular dynamics, and relaxations with a learned potential, and not DFT (188 atoms): 114 s on one shared H100.", "relaxations with a learned potential, and not DFT (188 atoms): 2 s on one shared H100.", "rev-vdW-DF2 relaxation of a slab in our DFT code, 5 runs (188 atoms): 220 to 959 s each on 16 vCPUs (AMD EPYC, Intel Xeon).", "rev-vdW-DF2 single point on a slab in our DFT code, with a search for lower electronic states, 4 runs (188 to 198 atoms): 45 to 2,565 s each on 16 vCPUs (AMD EPYC, Intel Xeon).", "a search for a fragment's poses with the learned potential PET-MAD (122 atoms): 1,490 s on 16 vCPUs (Intel Xeon).", "a search for a step's saddles with the learned potential PET-MAD, 2 runs (122 to 198 atoms): 750 to 6,056 s each on 16 vCPUs (AMD EPYC).", "a search for a fragment's poses among spectators with the learned potential PET-MAD (198 atoms): 2,125 s on 16 vCPUs (Intel Xeon).", "rev-vdW-DF2 search for a saddle and its ends in our DFT code, with the learned potential PET-MAD choosing the steps (198 atoms): 1,672 s on 16 vCPUs (AMD EPYC).", "r²SCAN+rVV10 single point on a slab in our DFT code, with a search for lower electronic states, 2 runs (188 to 198 atoms): 331 to 703 s each on 16 vCPUs (AMD EPYC, Intel Xeon).", "optB88-vdW single point on a slab in our DFT code, with a search for lower electronic states, 2 runs (188 to 198 atoms): 176 to 238 s each on 16 vCPUs (Intel Xeon).", "RPBE single point on a slab in our DFT code, with a search for lower electronic states, 2 runs (188 to 198 atoms): 100 to 155 s each on 16 vCPUs (AMD EPYC, Intel Xeon).", "rev-vdW-DF2 force constants of an adsorbate by finite differences in our DFT code, 2 runs (198 atoms): 859 to 885 s each on 16 vCPUs (AMD EPYC)."]}